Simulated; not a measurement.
{"formula": "Np(OH)2Cl", "space_group": "P2_1/m", "property": "magnetic ordering temperature, exchange couplings and magnons", "method": {"name": "r²SCAN+U (U = 1 eV on Np) fit to collinear orders' energies, with a classical Monte Carlo", "program": "The DFT code and UppASD 6.0.2", "known_error": "Our tests had too few crystals with such spins to give its error."}, "notes": ["The couplings are from the energies of collinear orders, with the relaxed crystal held. 21 runs were made, in cells of up to 24 atoms. The k-meshes have 30 to 60 points.", "The Curie–Weiss temperature is much rougher than an ordering temperature, and can have the wrong sign where couplings compete.", "With the same couplings, quantum spins S would have mean-field and Curie–Weiss temperatures (S + 1)/S times as large as these classical ones.", "With a U the couplings and magnons may still be too strong. Classical spins order too low, which can hide that in the temperature.", "The remaining notes are on the crystal's structure and ground state.", "The ground state's moments on neptunium are the spins alone, without the orbital moments that spin–orbit coupling brings. The real moments on neptunium, and their order, may be quite different, or they may vanish.", "With spin–orbit coupling a gap in r²SCAN+U is usually too narrow, so it needn't be nearer the real one than the gap without.", "r²SCAN+U can choose the wrong magnetic order, or give one to a crystal that really has none."], "caution": "Some of these results are doubtful; see the notes after them.", "structure": {"cell": {"a": 6.287, "b": 3.94, "c": 6.876, "beta": 114.4}, "sites": [["Np", "2e", 0.1844, 0.25, 0.3659], ["O", "2e", 0.0817, 0.25, 0.6687], ["O", "2e", 0.6021, 0.25, 0.4228], ["H", "2e", 0.2071, 0.25, 0.8102], ["H", "2e", 0.6056, 0.25, 0.2837], ["Cl", "2e", 0.7459, 0.25, 0.9397]], "relaxed_in": "r²SCAN+U (U = 1 eV on Np)", "starting_structure": "a calculated one from the Open Quantum Materials Database"}, "values": {"neel_temperature_K": null}, "ground_state": {"method": "r²SCAN+U", "program": "dft", "energy_above_hull_meV_per_atom": 0, "magnetic_order": "antiferromagnetic"}, "notes_on_the_results": {"notes": ["Because of the f moments of Np, none of the figures below is given as a value.", "They are fitted to E = −Σ J e·e over pairs of unit vectors, so a positive J favours parallel spins. There are 10 couplings, out to 7.9 Å, which take in those of longer bonds. Of the couplings, 1 is too small to tell from none, and taken as none. The fit has no separate term for 4 bonds within that reach, the shortest at 6.87 Å, so their couplings are either missing or taken in by others. The model lacks a coupling between spins two steps apart along a row of neighbours, at 7.9 Å, which no order in a merely doubled cell can show. The fit misses the energies by 0.00 meV per spin, where those energies span 4.3 meV per spin. The spins are Np 4.0 μB, by the orders' net moments. Spin–orbit coupling is left out, and the functional describes the f moments of Np badly, so what follows may be far from the truth.", "The chief couplings in meV, each with the first atom's number of such neighbours and how their spins lie: Np–Np −1.93 (2 at 3.94 Å, opposed), −0.18 (2 at 4.02 Å, half opposed), −0.13 (2 at 4.12 Å, half opposed), +0.10 (2 at 4.99 Å, half opposed), 0.00 (2 at 6.29 Å, opposed), 0.00 (2 at 6.88 Å, opposed), +0.01 (4 at 7.42 Å, parallel), +0.01 (2 at 7.84 Å, half opposed), +0.01 (4 at 7.92 Å, parallel).", "All of one atom's couplings add up to: Np +3.91 meV. In such a sum each counts as positive where it favours this order. In the model, parallel spins lie 4.0 meV per spin above this order, with the structure held.", "This order isn't quite stable in the model, but cooling it in UppASD finds nothing that is lower by a thousandth of its energy.", "In a classical Monte Carlo (UppASD) it orders at 2.2 K, against 15 K in mean field. In two directions or three the order has next to no stiffness against a slow twist, since its couplings are weak there, or cancel. The Monte Carlo's figure then rests on what little holds the order together, and on the shape of the sample that was simulated, so it isn't given as a value. Whether and where the real crystal orders would also depend on quantum fluctuations and on the anisotropy, which is left out. The Curie–Weiss temperature is −16 K for these classical spins.", "Magnons, by UppASD's linear spin-wave theory without anisotropy: their band is 2.2 meV wide, and a softer mode lies below the long waves, so no speed is given for them."]}, "run_times": {"this_property": ["r²SCAN+U single point, 4 runs (24 atoms, spin-polarised): from 10 s to 24 s (both of those: 30 k-points) on 16 vCPUs, summing to 70 s.", "r²SCAN+U single point, 17 runs (spin-polarised): from 51 s (24 atoms, 30 k-points) to 3.8 min (24 atoms, 32 k-points) on 4 vCPUs (Intel Xeon), summing to 31 min.", "UppASD, classical Heisenberg Monte Carlo temperature scan with the model's ground state and spin waves (4 spins and 44 couplings per cell, supercells of some thousands of spins): 27 s on 16 vCPUs (AMD EPYC).", "Together these used 2.5 vCPU-hours."]}}